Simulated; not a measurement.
{"pair": "N–Nb", "atomic_numbers": [7, 41], "series": ["Short-range repulsion between N and another atom", "Short-range repulsion between Nb and another atom"], "about": "The energy of two neutral atoms as they're pushed together, over that of the separate atoms in the same method. It sets how an ion scatters and slows in plasma etching, sputtering and implantation. Each value is that of the lowest electronic state found with the nuclei at rest. A real collision can be too fast to stay in that state, and can eject electrons, and in a solid the neighbours change the last few eV.", "method": "All-electron calculations in PySCF, spin-unrestricted, with scalar relativity (spin-free X2C), Gaussian nuclei, density fitting and no spin–orbit coupling. The basis is Dyall's uncontracted all-electron triple-zeta one, to which we added even-tempered diffuse functions, and d and f functions in its gaps. It has no counterpoise correction. Of the functionals, r²SCAN is the main one, and only ωB97M-V has a term for dispersion.", "search": "At each distance r²SCAN searched the spins and the numbers of filled σ, π, δ and φ orbitals, in the like double-zeta basis, with real orbitals and the symmetry C2v. It moved one electron at a time, tried the neighbouring distances' configurations and orbitals, and tried opposite spins on the two atoms. The other methods ranked up to twelve of its configurations within 2 eV of its lowest, in that basis. Its own lowest few and each of theirs were then run in the triple-zeta basis, where each method gives its lowest. They all start from r²SCAN's orbitals, so they can miss a state that it puts higher or lacks, as where Hartree–Fock would part the two spins further, or slide into another of the same symmetry. No solution's stability was tested, so one may be a saddle point, and too high. For each free atom, up to eight within 2 eV were run in every method. A d-block atom was also run from every high-spin filling of its s and d orbitals, and of their hybrids. Under about 100 eV, Hartree–Fock then made a like search of its own for the pair, and gives the lower of its two results. MP2 and CCSD(T) weren't run on that search's states.", "correlated_methods": "CCSD(T) is unrestricted MP2 in the triple-zeta basis, plus the difference between CCSD(T) and MP2 in the double-zeta one, without its highest empty orbitals. For the pair it's the lowest over the configurations that are lowest in r²SCAN, ωB97M-V or MP2. A run with an amplitude over 0.6 has broken down, and isn't counted, for the pair or for an atom. CCSD(T) also needs the same Hartree–Fock determinant in both bases. So under 100 eV it isn't given where a jump in the difference between their MP2 correlation energies suggests otherwise, as at about 0.2% of points. MP2 and CCSD(T) correlate the outer 28 of the 48 electrons, and are given only at distances where a gap still lies between those and the rest. In MP2 tests of four heavy pairs that freeze shallow shells, that raised the repulsion by up to 4% at 20 to 110 eV, and by up to 16% at a few eV.", "formulas": "ZBL, Kr–C and Molière aren't calculations of this pair. They're the general screened Coulomb formulas that simulators of sputtering and implantation use, with the last two on Firsov's screening length, as in SDTrimSP's manual (Mutzke et al., report IPP 2019-02).", "numerical_checks": "A sample of 89 pairs was searched again, about twice as widely. Atoms with open d shells are the hardest to search, and there is one such atom in 39 of those pairs, and two in 14. Of the sample's 1845 distances, the second search was over 0.05 eV lower at 5 (at worst by 0.08 eV, for Mg–La at 2.2 Å, or 4% of its energy of 2.11 eV), and the first at 4 (at worst by 0.12 eV, for Br–Zr at 2 Å, or 7.1% of its energy of -1.67 eV). At 24 test geometries of 12 pairs, a much finer grid, exact integrals on the same density, and dropping fewer nearly dependent functions each moved r²SCAN's repulsion by at most 0.004 eV, and at most 0.7%.", "lab_check": "This sort of pair hasn't been checked against measurements, which we have only for pairs of noble gases. Pairs of noble gases missed our check against 26 curves of 14 pairs, which were fitted to the scattering of fast beams between 1954 and 1974, and mostly come from one review (Leonas, Sov. Phys. Usp. 15, 266 (1973)). At the middles of those curves, from 0.4 to 78 eV, r²SCAN's closest approach is off by a mean 5.4% (the mark was 5%, the signed mean is +3.7% and the worst 13%), CCSD(T)'s by 5.4% and the ZBL formula's by 9.7%. In its changes between pairs, of a mean 0.61 Å, r²SCAN is off by 21% (the mark was a third), with the right sign in 219 of the 222 over 0.1 Å.", "doubts": ["Some of these results are doubtful; see the notes after them."], "free_atoms_in_r²SCAN": {"N": {"spin": 3, "highest_filled_level_eV": -8.89}, "Nb": {"spin": 5, "highest_filled_level_eV": -3.63}}, "energies_eV": [{"distance_Å": 0.15, "r²SCAN": 9481.6, "LDA": 9471.7, "PBE0": 9479.4, "ωB97M-V": 9481.2, "Hartree–Fock": 9487.2, "ZBL": 9666.8, "Kr–C": 9602.2, "Molière": 9212.2}, {"distance_Å": 0.2, "r²SCAN": 5566.7, "LDA": 5556.3, "PBE0": 5564.9, "ωB97M-V": 5566.7, "Hartree–Fock": 5574.7, "ZBL": 5569.5, "Kr–C": 5561.9, "Molière": 5376.0}, {"distance_Å": 0.25, "r²SCAN": 3563.1, "LDA": 3554.1, "PBE0": 3562.4, "ωB97M-V": 3563.9, "Hartree–Fock": 3573.7, "ZBL": 3484.1, "Kr–C": 3513.6, "Molière": 3450.8}, {"distance_Å": 0.3, "r²SCAN": 2348.4, "LDA": 2341.0, "PBE0": 2347.6, "ωB97M-V": 2348.7, "Hartree–Fock": 2356.2, "MP2": 2350.7, "CCSD(T)": 2351.6, "ZBL": 2303.5, "Kr–C": 2347.7, "Molière": 2363.0}, {"distance_Å": 0.35, "r²SCAN": 1598.1, "LDA": 1591.7, "PBE0": 1597.4, "ωB97M-V": 1598.3, "Hartree–Fock": 1604.7, "MP2": 1599.1, "CCSD(T)": 1600.0, "ZBL": 1586.3, "Kr–C": 1631.8, "Molière": 1694.0}, {"distance_Å": 0.4, "r²SCAN": 1123.3, "LDA": 1117.5, "PBE0": 1122.7, "ωB97M-V": 1123.6, "Hartree–Fock": 1129.2, "MP2": 1123.8, "CCSD(T)": 1124.7, "ZBL": 1127.8, "Kr–C": 1168.5, "Molière": 1255.5}, {"distance_Å": 0.45, "r²SCAN": 813.9, "LDA": 808.5, "PBE0": 813.4, "ωB97M-V": 814.2, "Hartree–Fock": 819.4, "MP2": 814.3, "CCSD(T)": 815.1, "ZBL": 822.7, "Kr–C": 856.6, "Molière": 953.6}, {"distance_Å": 0.5, "r²SCAN": 604.8, "LDA": 599.8, "PBE0": 604.3, "ωB97M-V": 605.1, "Hartree–Fock": 610.1, "MP2": 605.2, "CCSD(T)": 605.9, "ZBL": 613.0, "Kr–C": 640.3, "Molière": 737.8}, {"distance_Å": 0.6, "r²SCAN": 347.6, "LDA": 343.3, "PBE0": 347.1, "ωB97M-V": 347.7, "Hartree–Fock": 352.5, "MP2": 347.8, "CCSD(T)": 348.5, "ZBL": 358.0, "Kr–C": 374.9, "Molière": 459.3}, {"distance_Å": 0.7, "r²SCAN": 200.3, "LDA": 196.6, "PBE0": 199.8, "ωB97M-V": 200.3, "Hartree–Fock": 204.3, "MP2": 200.5, "CCSD(T)": 201.0, "ZBL": 220.2, "Kr–C": 230.6, "Molière": 296.4}, {"distance_Å": 0.8, "r²SCAN": 112.8, "LDA": 109.7, "PBE0": 112.3, "ωB97M-V": 112.4, "Hartree–Fock": 116.1, "MP2": 112.6, "CCSD(T)": 113.2, "ZBL": 140.7, "Kr–C": 147.3, "Molière": 195.9}, {"distance_Å": 0.9, "r²SCAN": 61.91, "LDA": 59.15, "PBE0": 61.4, "ωB97M-V": 61.35, "Hartree–Fock": 65.63, "MP2": 61.52, "CCSD(T)": 62.15, "ZBL": 92.59, "Kr–C": 96.99, "Molière": 131.7}, {"distance_Å": 1.0, "r²SCAN": 32.83, "LDA": 30.3, "PBE0": 32.32, "ωB97M-V": 32.19, "Hartree–Fock": 36.07, "MP2": 32.36, "CCSD(T)": 32.99, "ZBL": 62.4, "Kr–C": 65.35, "Molière": 89.71}, {"distance_Å": 1.1, "r²SCAN": 15.84, "LDA": 13.59, "PBE0": 15.39, "ωB97M-V": 15.22, "Hartree–Fock": 19.15, "MP2": 15.32, "CCSD(T)": 15.78, "ZBL": 42.9, "Kr–C": 44.85, "Molière": 61.75}, {"distance_Å": 1.2, "r²SCAN": 5.824, "LDA": 3.676, "PBE0": 5.457, "ωB97M-V": 5.285, "Hartree–Fock": 9.406, "MP2": 5.259, "CCSD(T)": 5.763, "ZBL": 29.99, "Kr–C": 31.24, "Molière": 42.86}, {"distance_Å": 1.3, "r²SCAN": -0.071, "LDA": -2.166, "PBE0": -0.346, "ωB97M-V": -0.509, "Hartree–Fock": 3.833, "MP2": -0.743, "CCSD(T)": -0.157, "ZBL": 21.29, "Kr–C": 22.01, "Molière": 29.96}, {"distance_Å": 1.4, "r²SCAN": -3.441, "LDA": -5.499, "PBE0": -3.619, "ωB97M-V": -3.762, "Hartree–Fock": 0.792, "MP2": -4.271, "CCSD(T)": -3.576, "ZBL": 15.32, "Kr–C": 15.65, "Molière": 21.06}, {"distance_Å": 1.5, "r²SCAN": -5.191, "LDA": -7.218, "PBE0": -5.274, "ωB97M-V": -5.384, "Hartree–Fock": -0.654, "MP2": -6.178, "CCSD(T)": -5.388, "ZBL": 11.17, "Kr–C": 11.22, "Molière": 14.89}], "closest_approach": {"about": "The turning point of a head-on collision with that energy in the centre-of-mass frame, by interpolating each method's energies.", "values": [{"energy_eV": 1, "distance_Å": {"r²SCAN": 1.277, "LDA": 1.239, "PBE0": 1.271, "ωB97M-V": 1.268, "Hartree–Fock": 1.39, "MP2": 1.265, "CCSD(T)": 1.276, "ZBL": 2.401, "Kr–C": 2.271, "Molière": 2.315}, "formulas'_errors_in_%_of_r²SCAN's_distance": {"ZBL": 88.0, "Kr–C": 77.8, "Molière": 81.3}, "of_the_methods_but_Hartree–Fock": {"spread_in_%_of_r²SCAN's_distance": 3.0, "against_ZBL": "all stop the atoms closer together"}}, {"energy_eV": 3, "distance_Å": {"r²SCAN": 1.241, "LDA": 1.209, "PBE0": 1.236, "ωB97M-V": 1.233, "Hartree–Fock": 1.322, "MP2": 1.232, "CCSD(T)": 1.24, "ZBL": 1.959, "Kr–C": 1.913, "Molière": 1.977}, "formulas'_errors_in_%_of_r²SCAN's_distance": {"ZBL": 57.9, "Kr–C": 54.1, "Molière": 59.3}, "of_the_methods_but_Hartree–Fock": {"spread_in_%_of_r²SCAN's_distance": 2.6, "against_ZBL": "all stop the atoms closer together"}}, {"energy_eV": 10, "distance_Å": {"r²SCAN": 1.152, "LDA": 1.131, "PBE0": 1.148, "ωB97M-V": 1.146, "Hartree–Fock": 1.192, "MP2": 1.146, "CCSD(T)": 1.151, "ZBL": 1.536, "Kr–C": 1.535, "Molière": 1.616}, "formulas'_errors_in_%_of_r²SCAN's_distance": {"ZBL": 33.4, "Kr–C": 33.3, "Molière": 40.3}, "of_the_methods_but_Hartree–Fock": {"spread_in_%_of_r²SCAN's_distance": 1.8, "against_ZBL": "all stop the atoms closer together"}}, {"energy_eV": 30, "distance_Å": {"r²SCAN": 1.013, "LDA": 1.001, "PBE0": 1.011, "ωB97M-V": 1.01, "Hartree–Fock": 1.03, "MP2": 1.011, "CCSD(T)": 1.014, "ZBL": 1.2, "Kr–C": 1.211, "Molière": 1.3}, "formulas'_errors_in_%_of_r²SCAN's_distance": {"ZBL": 18.4, "Kr–C": 19.5, "Molière": 28.2}, "of_the_methods_but_Hartree–Fock": {"spread_in_%_of_r²SCAN's_distance": 1.2, "against_ZBL": "all stop the atoms closer together"}}, {"energy_eV": 100, "distance_Å": {"r²SCAN": 0.821, "LDA": 0.815, "PBE0": 0.82, "ωB97M-V": 0.82, "Hartree–Fock": 0.826, "MP2": 0.82, "CCSD(T)": 0.821, "ZBL": 0.881, "Kr–C": 0.892, "Molière": 0.971}, "formulas'_errors_in_%_of_r²SCAN's_distance": {"ZBL": 7.4, "Kr–C": 8.8, "Molière": 18.4}, "of_the_methods_but_Hartree–Fock": {"spread_in_%_of_r²SCAN's_distance": 0.7, "against_ZBL": "all stop the atoms closer together"}}, {"energy_eV": 300, "distance_Å": {"r²SCAN": 0.627, "LDA": 0.624, "PBE0": 0.627, "ωB97M-V": 0.627, "Hartree–Fock": 0.63, "MP2": 0.627, "CCSD(T)": 0.627, "ZBL": 0.635, "Kr–C": 0.645, "Molière": 0.697}, "formulas'_errors_in_%_of_r²SCAN's_distance": {"ZBL": 1.3, "Kr–C": 2.9, "Molière": 11.2}, "of_the_methods_but_Hartree–Fock": {"spread_in_%_of_r²SCAN's_distance": 0.5, "against_ZBL": "all stop the atoms closer together"}}, {"energy_eV": 1000, "distance_Å": {"r²SCAN": 0.4176, "LDA": 0.4167, "PBE0": 0.4175, "ωB97M-V": 0.4176, "Hartree–Fock": 0.4184, "MP2": 0.4176, "CCSD(T)": 0.4178, "ZBL": 0.4186, "Kr–C": 0.4246, "Molière": 0.4411}, "formulas'_errors_in_%_of_r²SCAN's_distance": {"ZBL": 0.3, "Kr–C": 1.7, "Molière": 5.6}, "of_the_methods_but_Hartree–Fock": {"spread_in_%_of_r²SCAN's_distance": 0.3, "against_ZBL": "all stop the atoms closer together"}}, {"energy_eV": 3000, "distance_Å": {"r²SCAN": 0.2702, "LDA": 0.2699, "PBE0": 0.2702, "ωB97M-V": 0.2702, "Hartree–Fock": 0.2706, "ZBL": 0.2674, "Kr–C": 0.2689, "Molière": 0.2677}, "formulas'_errors_in_%_of_r²SCAN's_distance": {"ZBL": -1.0, "Kr–C": -0.5, "Molière": -0.9}, "of_the_methods_but_Hartree–Fock": {"spread_in_%_of_r²SCAN's_distance": 0.1, "against_ZBL": "all stop the atoms farther apart"}}]}, "momentum_transfer_cross_section": {"about": "The classical scattering integral of 1 − cos θ over the impact area, at that energy in the centre-of-mass frame, by our own quadrature. A calculated curve counts only where it's positive, so the pair's attraction is left out. The nuclear stopping is the energy that the moving atom loses to one at rest, integrated over the impact area, and so is that area times half its loss in a head-on collision. It's for the elements' mean masses, and leaves out electronic stopping.", "values": [{"energy_eV": 100, "area_Å²": {"r²SCAN": 2.46, "LDA": 2.42, "PBE0": 2.45, "ωB97M-V": 2.45, "Hartree–Fock": 2.5, "MP2": 2.45, "CCSD(T)": 2.46, "ZBL": 2.97, "Kr–C": 3.05, "Molière": 3.59}, "formulas'_errors_in_%_of_r²SCAN's_area": {"ZBL": 20.9, "Kr–C": 24.1, "Molière": 45.9}, "nuclear_stopping": {"N on Nb": {"energy_in_the_laboratory_eV": 115, "eV_Å²": {"r²SCAN": 64.4, "ZBL": 77.9}}, "Nb on N": {"energy_in_the_laboratory_eV": 763, "eV_Å²": {"r²SCAN": 427.0, "ZBL": 516.0}}}}, {"energy_eV": 300, "area_Å²": {"r²SCAN": 1.52, "LDA": 1.51, "PBE0": 1.52, "ωB97M-V": 1.52, "Hartree–Fock": 1.53, "MP2": 1.52, "CCSD(T)": 1.53, "ZBL": 1.61, "Kr–C": 1.65, "Molière": 1.96}, "formulas'_errors_in_%_of_r²SCAN's_area": {"ZBL": 5.5, "Kr–C": 8.6, "Molière": 28.6}, "nuclear_stopping": {"N on Nb": {"energy_in_the_laboratory_eV": 345, "eV_Å²": {"r²SCAN": 120.0, "ZBL": 126.0}}, "Nb on N": {"energy_in_the_laboratory_eV": 2290, "eV_Å²": {"r²SCAN": 794.0, "ZBL": 838.0}}}}, {"energy_eV": 1000, "area_Å²": {"r²SCAN": 0.736, "LDA": 0.732, "PBE0": 0.735, "ωB97M-V": 0.736, "Hartree–Fock": 0.739, "MP2": 0.736, "CCSD(T)": 0.737, "ZBL": 0.735, "Kr–C": 0.758, "Molière": 0.854}, "formulas'_errors_in_%_of_r²SCAN's_area": {"ZBL": 0.0, "Kr–C": 3.1, "Molière": 16.1}, "nuclear_stopping": {"N on Nb": {"energy_in_the_laboratory_eV": 1151, "eV_Å²": {"r²SCAN": 193.0, "ZBL": 193.0}}, "Nb on N": {"energy_in_the_laboratory_eV": 7633, "eV_Å²": {"r²SCAN": 1280.0, "ZBL": 1280.0}}}}, {"energy_eV": 3000, "area_Å²": {"r²SCAN": 0.325, "LDA": 0.325, "PBE0": 0.325, "ωB97M-V": 0.326, "Hartree–Fock": 0.326, "ZBL": 0.321, "Kr–C": 0.328, "Molière": 0.34}, "formulas'_errors_in_%_of_r²SCAN's_area": {"ZBL": -1.4, "Kr–C": 0.7, "Molière": 4.3}, "nuclear_stopping": {"N on Nb": {"energy_in_the_laboratory_eV": 3452, "eV_Å²": {"r²SCAN": 256.0, "ZBL": 252.0}}, "Nb on N": {"energy_in_the_laboratory_eV": 22899, "eV_Å²": {"r²SCAN": 1700.0, "ZBL": 1670.0}}}}]}, "electronic_states": {"about": "In r²SCAN. The screening is the energy as a share of the bare nuclei's repulsion. The spin is the excess of electrons with one spin over those with the other, or 2S. Where S² is well over S(S + 1), the determinant mixes several spin states, and its spin needn't be the true ground state's. Other methods' spins are given where their lowest configuration's differs. A dipole is positive if the second atom's end is. The next configuration's energy is over the lowest's, and is given only where one that was run lies within 1 eV. It has to differ in its numbers of σ, π, δ or φ electrons, or of doubly filled orbitals.", "values": [{"distance_Å": 0.15, "screening": 0.344, "electrons": "20 σ, 20 π, 8 δ", "spin": 0, "S²": 0.0, "highest_filled_level_eV": -4.98, "dipole_D": 2.59, "starts_tried": 6}, {"distance_Å": 0.2, "screening": 0.269, "electrons": "20 σ, 20 π, 8 δ", "spin": 0, "S²": 0.0, "highest_filled_level_eV": -5.02, "dipole_D": 2.51, "starts_tried": 9}, {"distance_Å": 0.25, "screening": 0.216, "electrons": "21 σ, 20 π, 7 δ", "spin": 2, "S²": 2.0, "highest_filled_level_eV": -4.95, "dipole_D": 0.23, "starts_tried": 15}, {"distance_Å": 0.3, "screening": 0.17, "electrons": "21 σ, 20 π, 7 δ", "spin": 2, "S²": 2.01, "highest_filled_level_eV": -4.43, "dipole_D": 0.43, "starts_tried": 15}, {"distance_Å": 0.35, "screening": 0.135, "electrons": "21 σ, 20 π, 7 δ", "spin": 2, "S²": 2.01, "highest_filled_level_eV": -4.25, "dipole_D": 0.73, "starts_tried": 19}, {"distance_Å": 0.4, "screening": 0.109, "electrons": "21 σ, 20 π, 7 δ", "spin": 2, "S²": 2.0, "highest_filled_level_eV": -4.15, "dipole_D": 0.8, "next_configuration_eV": 0.94, "starts_tried": 18}, {"distance_Å": 0.45, "screening": 0.0886, "electrons": "21 σ, 20 π, 7 δ", "spin": 2, "S²": 2.0, "highest_filled_level_eV": -3.82, "dipole_D": 0.56, "next_configuration_eV": 0.72, "starts_tried": 16}, {"distance_Å": 0.5, "screening": 0.0732, "electrons": "21 σ, 20 π, 7 δ", "spin": 2, "S²": 2.0, "highest_filled_level_eV": -3.59, "dipole_D": 0.17, "spin_in_other_methods": {"LDA": 0, "ωB97M-V": 0}, "next_configuration_eV": 0.66, "starts_tried": 15}, {"distance_Å": 0.6, "screening": 0.0505, "electrons": "21 σ, 20 π, 7 δ", "spin": 2, "S²": 2.0, "highest_filled_level_eV": -3.41, "dipole_D": -0.31, "next_configuration_eV": 0.9, "starts_tried": 18}, {"distance_Å": 0.7, "screening": 0.0339, "electrons": "21 σ, 20 π, 7 δ", "spin": 2, "S²": 2.0, "highest_filled_level_eV": -2.43, "dipole_D": 0.66, "spin_in_other_methods": {"Hartree–Fock": 4}, "next_configuration_eV": 0.32, "starts_tried": 20}, {"distance_Å": 0.8, "screening": 0.0218, "electrons": "22 σ, 20 π, 6 δ", "spin": 0, "S²": 1.01, "highest_filled_level_eV": -2.95, "dipole_D": 0.98, "spin_in_other_methods": {"LDA": 2, "PBE0": 2, "ωB97M-V": 2, "Hartree–Fock": 4, "MP2": 2, "CCSD(T)": 2}, "next_configuration_eV": 0.27, "starts_tried": 23}, {"distance_Å": 0.9, "screening": 0.0135, "electrons": "22 σ, 20 π, 6 δ", "spin": 0, "S²": 1.0, "highest_filled_level_eV": -2.29, "dipole_D": 1.05, "spin_in_other_methods": {"LDA": 2, "PBE0": 2, "ωB97M-V": 2, "Hartree–Fock": 2, "MP2": 2, "CCSD(T)": 2}, "next_configuration_eV": 0.6, "starts_tried": 19}, {"distance_Å": 1.0, "screening": 0.00794, "electrons": "22 σ, 20 π, 6 δ", "spin": 0, "S²": 1.0, "highest_filled_level_eV": -2.08, "dipole_D": 1.52, "spin_in_other_methods": {"LDA": 2, "PBE0": 2, "ωB97M-V": 2, "Hartree–Fock": 2, "MP2": 2, "CCSD(T)": 2}, "next_configuration_eV": 0.1, "starts_tried": 17}, {"distance_Å": 1.1, "screening": 0.00422, "electrons": "23 σ, 20 π, 5 δ", "spin": 2, "S²": 2.0, "highest_filled_level_eV": -3.43, "dipole_D": -1.39, "next_configuration_eV": 0.31, "starts_tried": 19}, {"distance_Å": 1.2, "screening": 0.00169, "electrons": "23 σ, 20 π, 5 δ", "spin": 2, "S²": 2.01, "highest_filled_level_eV": -3.71, "dipole_D": -0.34, "next_configuration_eV": 0.56, "starts_tried": 27}, {"distance_Å": 1.3, "screening": -2.24e-05, "electrons": "23 σ, 20 π, 5 δ", "spin": 2, "S²": 2.01, "highest_filled_level_eV": -3.99, "dipole_D": 0.71, "next_configuration_eV": 0.72, "starts_tried": 27}, {"distance_Å": 1.4, "screening": -0.00117, "electrons": "23 σ, 20 π, 5 δ", "spin": 2, "S²": 2.01, "highest_filled_level_eV": -4.26, "dipole_D": 1.68, "next_configuration_eV": 0.79, "starts_tried": 27}, {"distance_Å": 1.5, "screening": -0.00188, "electrons": "23 σ, 20 π, 5 δ", "spin": 2, "S²": 2.01, "highest_filled_level_eV": -4.51, "dipole_D": 2.53, "next_configuration_eV": 0.81, "starts_tried": 31}]}, "convergence_with_the_basis": [{"distance_Å": 0.25, "r²SCAN_eV": {"double_zeta": 3577.4, "triple_zeta": 3563.1, "quadruple_zeta": 3561.9}, "triple_over_quadruple_in_%": 0.0}, {"distance_Å": 0.6, "r²SCAN_eV": {"double_zeta": 351.0, "triple_zeta": 347.6, "quadruple_zeta": 347.0}, "triple_over_quadruple_in_%": 0.2}, {"distance_Å": 1.0, "r²SCAN_eV": {"double_zeta": 33.68, "triple_zeta": 32.83, "quadruple_zeta": 32.62}, "triple_over_quadruple_in_%": 0.6}, {"distance_Å": 1.2, "r²SCAN_eV": {"double_zeta": 6.153, "triple_zeta": 5.824, "quadruple_zeta": 5.749}, "triple_over_quadruple_in_%": 1.3}], "against_VASP": {"about": "How close VASP's PAW files can come. These are other runs than those above: r²SCAN without spin and with Fermi smearing of 0.3 eV, for the pair and its atoms, so that both codes treat spin and occupations alike. The values are free energies. VASP had its PBE-made files, a cubic box of 11 Å and the stated cutoff. Its error is against PySCF with all electrons, and includes those of its frozen cores, its overlapping spheres, its cutoff and its box, and that of PySCF's basis. The box's reached 3.5% in tests with Cs, at 3 eV. VASP's error is given as a percentage only where the all-electron repulsion is over 3 eV. A null is a run that didn't converge or finish, as VASP's may not where its spheres overlap far.", "values": [{"distance_Å": 0.7, "all_electrons_eV": 195.6, "VASP_eV": {"N and Nb_pv at 400 eV": 221.4, "N and Nb_sv at 400 eV": 183.2, "N_h_GW and Nb_sv_GW at 900 eV": 197.7}, "error_in_%": {"N and Nb_pv at 400 eV": 13.2, "N and Nb_sv at 400 eV": -6.3, "N_h_GW and Nb_sv_GW at 900 eV": 1.1}}, {"distance_Å": 0.8, "all_electrons_eV": 108.1, "VASP_eV": {"N and Nb_pv at 400 eV": 137.7, "N and Nb_sv at 400 eV": 110.8, "N_h_GW and Nb_sv_GW at 900 eV": 109.1}, "error_in_%": {"N and Nb_pv at 400 eV": 27.4, "N and Nb_sv at 400 eV": 2.5, "N_h_GW and Nb_sv_GW at 900 eV": 0.9}}, {"distance_Å": 0.9, "all_electrons_eV": 57.01, "VASP_eV": {"N and Nb_pv at 400 eV": 82.94, "N and Nb_sv at 400 eV": 62.72, "N_h_GW and Nb_sv_GW at 900 eV": 57.81}, "error_in_%": {"N and Nb_pv at 400 eV": 45.5, "N and Nb_sv at 400 eV": 10.0, "N_h_GW and Nb_sv_GW at 900 eV": 1.4}}, {"distance_Å": 1.0, "all_electrons_eV": 27.74, "VASP_eV": {"N and Nb_pv at 400 eV": 47.18, "N and Nb_sv at 400 eV": 31.89, "N_h_GW and Nb_sv_GW at 900 eV": 28.26}, "error_in_%": {"N and Nb_pv at 400 eV": 70.1, "N and Nb_sv at 400 eV": 14.9, "N_h_GW and Nb_sv_GW at 900 eV": 1.9}}, {"distance_Å": 1.1, "all_electrons_eV": 10.85, "VASP_eV": {"N and Nb_pv at 400 eV": 24.07, "N and Nb_sv at 400 eV": 13.1, "N_h_GW and Nb_sv_GW at 900 eV": 11.09}, "error_in_%": {"N and Nb_pv at 400 eV": 121.8, "N and Nb_sv at 400 eV": 20.7, "N_h_GW and Nb_sv_GW at 900 eV": 2.2}}, {"distance_Å": 1.2, "all_electrons_eV": 0.961, "VASP_eV": {"N and Nb_pv at 400 eV": 9.276, "N and Nb_sv at 400 eV": 1.996, "N_h_GW and Nb_sv_GW at 900 eV": 1.048}}, {"distance_Å": 1.3, "all_electrons_eV": -4.854, "VASP_eV": {"N and Nb_pv at 400 eV": -0.044, "N and Nb_sv at 400 eV": -4.394, "N_h_GW and Nb_sv_GW at 900 eV": -4.828}}, {"distance_Å": 1.4, "all_electrons_eV": -8.164, "VASP_eV": {"N and Nb_pv at 400 eV": -5.648, "N and Nb_sv at 400 eV": -7.955, "N_h_GW and Nb_sv_GW at 900 eV": -8.163}}, {"distance_Å": 1.5, "all_electrons_eV": -9.864, "VASP_eV": {"N and Nb_pv at 400 eV": -8.653, "N and Nb_sv at 400 eV": -9.775, "N_h_GW and Nb_sv_GW at 900 eV": -9.872}}, {"distance_Å": 1.6, "all_electrons_eV": -10.51, "VASP_eV": {"N and Nb_pv at 400 eV": -9.93, "N and Nb_sv at 400 eV": -10.48, "N_h_GW and Nb_sv_GW at 900 eV": -10.52}}, {"distance_Å": 1.8, "all_electrons_eV": -10.01, "VASP_eV": {"N and Nb_pv at 400 eV": -9.828, "N and Nb_sv at 400 eV": -10.01, "N_h_GW and Nb_sv_GW at 900 eV": -10.01}}, {"distance_Å": 2.0, "all_electrons_eV": -8.481, "VASP_eV": {"N and Nb_pv at 400 eV": -8.405, "N and Nb_sv at 400 eV": -8.481, "N_h_GW and Nb_sv_GW at 900 eV": -8.481}}]}, "notes_on_the_results": {"doubts": ["At 0.8 Å a coupled-cluster amplitude is over 0.25, so one determinant describes the pair poorly, and MP2 and CCSD(T) are less sure there."]}, "run_times": ["a free atom's levels in PySCF, in r²SCAN and then Hartree–Fock, to choose its frozen core, 2 runs (1 atoms): 2 to 13 s each on 16 vCPUs (AMD EPYC).", "all-electron runs of a free atom in PySCF: a search of its configurations in r²SCAN, and then LDA, PBE0, ωB97M-V, Hartree–Fock, MP2 and CCSD(T), 2 runs (1 atoms): 7 to 364 s each on 16 vCPUs (AMD EPYC).", "all-electron runs of the pair at each distance in PySCF: a search of its configurations in r²SCAN, and then LDA, PBE0, ωB97M-V, Hartree–Fock, MP2 and CCSD(T) (2 atoms): 2,113 s on 32 vCPUs (AMD EPYC).", "a search of the pair's configurations, in all-electron Hartree–Fock in PySCF (2 atoms): 486 s on 16 vCPUs (AMD EPYC).", "all-electron runs of a free atom in PySCF, from each high-spin filling of its s and d orbitals: r²SCAN, LDA, PBE0, ωB97M-V, Hartree–Fock, MP2 and CCSD(T) (1 atoms): 454 s on 16 vCPUs (Intel Xeon).", "all-electron r²SCAN single points without spin in PySCF, of the pair and its atoms (2 atoms): 45 s on 16 vCPUs (AMD EPYC)."]}